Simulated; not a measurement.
{"formula": "LiAc2BiS5", "space_group": "Cmc2_1", "property": "relaxed structure and formation energy", "method": {"name": "r²SCAN", "program": "dft", "known_error": "On compounds other than oxides and halides in our tests, it missed measured formation enthalpies by 0.06 eV per atom and volumes by 1.6% on average."}, "notes": ["A learned potential took the relaxation's first steps, and DFT finished it. No distortion of lower symmetry was looked for, except any that an order of spins or orbitals brings, so the crystal may be unstable against one.", "The values with spin–orbit coupling rest on a further run, with no atom moved. All the others leave it out. In our tests on four compounds of Pb, formation energies lay 0.12 eV per atom below measured enthalpies on average without the coupling, and 0.03 below with it.", "The hull is built from a list of measured and predicted phases of these elements, in the same method. Most of those were relaxed by a learned potential and then loosely by DFT, which in a few left the potential's cell as it was.", "Without spin–orbit coupling, which lowers free atoms of Tl, Pb, Bi and Po, the cohesive energy is too high.", "A label such as Ac1 counts that element's sites, in the structure's order.", "The formation energy is relative to bcc Li, rhombohedral Bi, fcc Ac and orthorhombic S₈.", "Our list of phases has no other structure of this formula, so none was compared.", "Actinium has no stable isotope, so this crystal is radioactive.", "Without spin–orbit coupling, the gap in r²SCAN of a compound of Pb, Bi or Po can be far wider than the real one, as it is in PbTe and Bi₂Te₃.", "With spin–orbit coupling a gap in r²SCAN is usually too narrow, so it needn't be nearer the real one than the gap without."], "structure": {"cell": {"a": 4.176, "b": 17.344, "c": 12.169}, "sites": [["Li", "4a", 0, 0.0141, 0], ["Bi", "4a", 0, 0.3062, 0.4768], ["Ac", "4a", 0, 0.3782, 0.1781], ["Ac", "4a", 0, 0.389, 0.7932], ["S", "4a", 0, 0.0025, 0.1969], ["S", "4a", 0, 0.1348, 0.4796], ["S", "4a", 0, 0.198, 0.1371], ["S", "4a", 0, 0.2115, 0.8191], ["S", "4a", 0, 0.453, 0.4224]], "relaxed_in": "r²SCAN", "before_relaxation": {"source": "a calculated one from the Alexandria database", "space_group": "Cmc2_1", "cell": {"a": 4.179, "b": 17.35, "c": 12.192}, "sites": [["Li", "4a", 0, 0.0142, 0], ["Bi", "4a", 0, 0.3055, 0.4784], ["Ac", "4a", 0, 0.3786, 0.1801], ["Ac", "4a", 0, 0.3894, 0.7949], ["S", "4a", 0, 0.0029, 0.1972], ["S", "4a", 0, 0.1352, 0.4814], ["S", "4a", 0, 0.1986, 0.14], ["S", "4a", 0, 0.2121, 0.8196], ["S", "4a", 0, 0.4536, 0.4206]]}}, "values": {"formation_energy_eV_per_atom": -1.78, "energy_above_hull_meV_per_atom": 9, "cohesive_energy_eV_per_atom": 4.63, "band_gap_eV": 1.79, "gap_is_direct": false, "least_direct_gap_eV": 1.83, "density_g_per_cm3": 6.26, "volume_Å3_per_atom": 24.48, "magnetic_order": "none", "formation_energy_with_spin_orbit_eV_per_atom": -1.738, "band_gap_with_spin_orbit_eV": 1.21, "least_direct_gap_with_spin_orbit_eV": 1.25, "dimensions_of_bonding": 3, "is_polar": true, "nearest_neighbours_Å": {"Li–S": 2.36, "Bi–S": 2.63, "Ac–S": 3.01}, "neighbours": {"Li": "4 S (2 at 2.36, 1 at 2.40 and 1 at 2.59 Å) [LiS₄, with angles of 91, 102, 115 and 124°]", "Bi": "6 S at 2.63 to 2.97 Å [BiS₆ octahedron, uneven bonds, angles 84 to 101°]", "Ac1 and Ac2": "8 S at 3.01 to 3.24 Å", "S1": "1 Li at 2.40 Å and 4 Ac (2 at 3.01 and 2 at 3.05 Å)", "S2": "1 Li at 2.59 Å, 1 Bi at 2.97 Å and 4 Ac (2 at 3.11 and 2 at 3.20 Å)", "S3 and S4": "2 Bi at 2.85 to 2.86 Å and 3 Ac at 3.09 to 3.20 Å", "S5": "2 Li at 2.36 Å (124° apart), 1 Bi at 2.63 Å and 2 Ac at 3.16 and 3.24 Å"}, "shortest_distances_of_other_pairs_Å": {"Li–Bi": 3.76, "Li–Ac": 3.82, "Bi–Ac": 3.84}, "lowest_mixture_of_other_formulas": [{"formula": "LiAcS2", "space_group": "P2_1/c", "share_of_atoms": 0.444, "formation_energy_eV_per_atom": -2.164, "structure_is_from": "Alexandria"}, {"formula": "AcBi3S6", "space_group": "P2_1/m", "share_of_atoms": 0.37, "formation_energy_eV_per_atom": -0.967, "structure_is_from": "OQMD"}, {"formula": "Ac2S3", "space_group": "Pnma", "share_of_atoms": 0.185, "formation_energy_eV_per_atom": -2.536, "structure_is_by_analogy": true}], "energy_above_that_mixture_meV_per_atom": 9}, "notes_on_the_results": {"notes": ["Through its 4 S, Li shares edges with 4 Ac, and corners with 2 Li (Li–S–Li 124°), 3 Bi and 4 Ac. Through its 6 S, Bi shares a face with 1 Ac, edges with 2 Bi and 5 Ac, and corners with 3 Li and 5 Ac. Through its 8 S, Ac1 shares faces with 1 Bi and 3 Ac, edges with 2 Li, 2 Bi and 3 Ac, and corners with 2 Li, 2 Bi and 4 Ac. Through its 8 S, Ac2 shares faces with 3 Ac, edges with 2 Li, 3 Bi and 3 Ac, and corners with 2 Li, 3 Bi and 4 Ac.", "No moments survive from a start with parallel spins.", "The band gap is indirect, from the zone-boundary point k = (0, 1, 0) to a point near k = (0, 0.5, 0). At their nearest, the two edges' k-points lie 0.18 Å⁻¹ apart. The least direct gap lies at a point near k = (0, 0.77, 0). Here k is in the reciprocal axes of the conventional cell."]}, "run_times": {"relaxation_and_ground_state": ["The learned potential PET-MAD, first guess at the structure, which DFT may not use (18 atoms): 18 s on 4 vCPUs (Intel Xeon).", "r²SCAN single point, 2 runs (18 atoms): 54 s (20 k-points) and 2.1 min (24 k-points, spin-polarised) on 4 vCPUs (Intel Xeon).", "r²SCAN single point (18 atoms, 120 k-points): 25 s on 16 vCPUs (Intel Xeon).", "r²SCAN relaxation (18 atoms, 24 k-points, 8 steps): 4.3 min on 4 vCPUs (Intel Xeon).", "r²SCAN single point with band energies (18 atoms, 24 k-points, bands at 48 k-points): 35 s on 16 vCPUs (Intel Xeon).", "r²SCAN single point with band energies, 2 runs (18 atoms, 24 k-points): 31 s (bands at 12 k-points) and 58 s (bands at 8 k-points) on 4 vCPUs.", "r²SCAN+SOC single point with band energies, 2 runs (18 atoms, 20 k-points): 94 s (bands at 13 k-points) and 15 min (with a search for the band edges over many further k-points) on 16 vCPUs (Intel Xeon).", "Together these used 5.2 vCPU-hours."]}}